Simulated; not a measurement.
{"formula": "Na3PrTb2Te6", "space_group": "C2/m", "property": "band gap", "method": {"name": "HSE06, without phonons or spin–orbit coupling, but for the values that name the coupling", "program": "our DFT code", "known_error": "In our tests on six semiconductors with 4f electrons in the core, HSE06's gap was narrower than the measured one, mostly an edge of absorption, by 0.35 eV on average and by up to 0.6."}, "notes": ["HSE06's band edges were sought on its k-mesh, at points where the ground state's bands lie at or near their edges, and where its own levels pointed to a narrower gap. So a place that symmetry doesn't fix is usually taken from those bands, and is only rough.", "Real 4f levels can lie within the gap, and absorb light below it.", "Coordinates of k are in the reciprocal axes of the conventional cell.", "The remaining notes are on the crystal's structure and ground state.", "Pr and Tb are calculated as trivalent, with their 4f electrons held in the core, so those moments and levels are left out. Their PAW files are pslibrary's, regenerated with an added f projector that was set by agreement with VASP.", "The ground state's values with spin–orbit coupling are our DFT code's without it, plus the changes that VASP finds in r²SCAN, since our DFT code can't add it with our PAW files that hold 4f electrons in the core."], "caution": "The crystal's structure or ground state is in some doubt; see the notes after the results.", "values": {"band_gap_eV": 1.73, "gap_type": "indirect", "valence_top_at": "Γ", "conduction_bottom_at": "zone-boundary point k = (0.5, 0.5, −0.5)", "least_direct_gap_eV": 2.34, "least_direct_gap_at": "near k = (0, 0.79, 0)", "band_gap_with_spin_orbit_eV": 1.43, "least_direct_gap_with_spin_orbit_eV": 2.21}, "structure": {"cell": {"a": 7.71, "b": 13.359, "c": 7.864, "beta": 109.1}, "sites": [["Na", "2a", 0, 0, 0], ["Na", "4g", 0, 0.3363, 0], ["Pr", "2d", 0, 0.5, 0.5], ["Tb", "4h", 0, 0.1671, 0.5], ["Te", "4i", 0.2376, 0, 0.7389], ["Te", "8j", 0.2508, 0.3291, 0.7392]], "relaxed_in": "r²SCAN+rVV10", "starting_structure": "a calculated one from the Alexandria database"}, "ground_state": {"method": "r²SCAN+rVV10", "program": "our DFT code", "energy_above_hull_meV_per_atom": 2, "band_gap_eV": 1.4, "band_gap_with_spin_orbit_eV": 1.1, "magnetic_order_without_4f_moments": "none"}, "notes_on_the_results": {"notes": ["The gap with spin–orbit coupling is HSE06's, less the 0.30 eV that the coupling takes from the gap in VASP's r²SCAN on this structure. That is only an estimate, and may be too wide, since VASP's band edges weren't searched for. The least direct gap with it is estimated in the same way. The coupling can't be added in our DFT code, since our PAW files with 4f electrons in the core are only scalar-relativistic.", "The remaining notes are on the crystal's structure and ground state.", "The ground state's band edges weren't searched for again with spin–orbit coupling, so its gap with that may be too wide."]}, "run_times": {"this_property": ["Our DFT code, HSE06 single point with band energies (12 atoms, 36 k-points, bands at 5 k-points): 4.3 min on 16 vCPUs (Intel Xeon)."]}}